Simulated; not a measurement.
{"formula": "Pd2SnO6", "space_group": "C2/m", "property": "phonon spectrum", "method": {"name": "harmonic phonons by finite displacements in r²SCAN+rVV10", "program": "The DFT code for the forces and phonopy 4.13 for the interpolation, with our own scripts for the force constants and sums", "known_error": "In our tests of r²SCAN on insulators without moments, the highest optical frequency at Γ, without any longitudinal shift, was typically 1.3% from the measured one (91 crystals) and the entropy at 298 K 1.2% (62), with nine in ten within about 6 and 4%, but one soft polar mode was 30% too low."}, "notes": ["The force constants are from frozen waves at 14 distinct wavevectors, on a superlattice that is at least 12 Å across.", "The LO–TO splitting is from Born charges and ε∞ found by perturbation theory with r²SCAN.", "The optical frequencies at Γ are without the shift of the longitudinal modes.", "The sums over the modes are given whether or not the crystal survives to each temperature, and leave out anharmonicity and thermal expansion.", "An instability between the calculated wavevectors could be missed, as could a weak one to a uniform strain.", "The Debye temperature is that of a Debye spectrum with the same mean frequency, and can lie far from the usual one, which rests on the sound waves.", "Wavevectors q are in the reciprocal axes of the conventional cell.", "The values leave out spin–orbit coupling.", "The remaining notes are on the crystal's structure and ground state.", "The gap of an oxide of Zn, Cd, In or tetravalent Sn in r²SCAN+rVV10 is often half the real one."], "caution": "Some of these results are doubtful; see the notes after them.", "structure": {"cell": {"a": 12.236, "b": 3.11, "c": 5.572, "beta": 93.13}, "sites": [["Pd", "4i", 0.3326, 0, 0.6604], ["Sn", "2a", 0, 0, 0], ["O", "4i", 0.1678, 0, 0.1101], ["O", "4i", 0.1716, 0, 0.5725], ["O", "4i", 0.4937, 0, 0.7544]], "relaxed_in": "r²SCAN+rVV10", "starting_structure": "a calculated one from the Alexandria database"}, "values": {"has_imaginary_modes": false, "highest_frequency_cm-1": 634, "optical_frequencies_at_gamma_cm-1": [81, 132, 158, 189, 246, 267, 421, 464, 484, 484, 486, 499, 504, 511, 511, 520, 525, 527, 540, 552, 567, 578, 583, 591], "highest_longitudinal_frequency_at_gamma_cm-1": 634, "frequencies_at_zone_boundary_cm-1": {"q = (1, 0, 1/2)": [43, 50, 72, 102, 136, 154, 182, 251, 272, 417, 465, 468, 478, 491, 500, 501, 511, 515, 515, 521, 526, 544, 544, 564, 596, 607, 611], "q = (1, 0, 0)": [47, 62, 90, 99, 141, 147, 151, 210, 315, 408, 441, 446, 495, 507, 509, 512, 513, 524, 528, 528, 536, 565, 571, 575, 579, 589, 605], "q = (0, 0, 1/2)": [55, 56, 90, 97, 147, 148, 157, 207, 312, 427, 454, 484, 491, 505, 506, 508, 514, 516, 522, 522, 528, 542, 561, 567, 578, 602, 613], "q = (1/2, 1/2, 0)": [68, 166, 177, 182, 233, 256, 295, 324, 331, 403, 426, 431, 456, 467, 488, 488, 496, 509, 519, 541, 564, 566, 571, 572, 576, 591, 606], "q = (1/2, 1/2, 1/2)": [69, 167, 178, 183, 231, 259, 293, 324, 331, 423, 426, 449, 468, 470, 487, 490, 492, 521, 525, 540, 554, 556, 565, 565, 569, 590, 602]}, "dispersion_cm-1": {"(ζ, 0, 0)": {"ζ = 0": [0, 0, 0, 84, 132, 158, 189, 256, 267, 421, 464, 483, 486, 499, 500, 504, 511, 520, 525, 527, 540, 551, 556, 567, 583, 591, 621], "ζ = 1/2": [29, 48, 73, 75, 135, 142, 202, 207, 301, 412, 450, 464, 492, 505, 505, 511, 512, 522, 525, 528, 539, 558, 562, 570, 580, 589, 615], "ζ = 1": [47, 62, 90, 99, 141, 147, 151, 210, 315, 408, 441, 446, 495, 507, 509, 512, 513, 524, 528, 528, 536, 565, 571, 575, 579, 589, 605]}, "(0, ζ, 0)": {"ζ = 0": [0, 0, 0, 81, 132, 161, 189, 246, 267, 421, 464, 484, 485, 486, 499, 504, 511, 520, 525, 527, 534, 552, 567, 578, 583, 591, 633], "ζ = 1/2": [68, 167, 175, 184, 232, 258, 294, 325, 329, 409, 415, 437, 455, 467, 486, 490, 498, 509, 520, 540, 558, 566, 572, 576, 577, 590, 606], "ζ = 1": [47, 62, 90, 99, 141, 147, 151, 210, 315, 408, 441, 446, 495, 507, 509, 512, 513, 524, 528, 528, 536, 565, 571, 575, 579, 589, 605]}, "(0, 0, ζ)": {"ζ = 0": [0, 0, 0, 82, 132, 158, 189, 253, 267, 426, 464, 483, 486, 499, 504, 504, 511, 520, 525, 527, 540, 544, 560, 567, 578, 591, 613], "ζ = 1/4*": [29, 39, 74, 76, 141, 145, 197, 209, 298, 426, 458, 486, 489, 501, 505, 506, 512, 520, 521, 525, 536, 543, 559, 568, 577, 596, 614], "ζ = 1/2": [55, 56, 90, 97, 147, 148, 157, 207, 312, 427, 454, 484, 491, 505, 506, 508, 514, 516, 522, 522, 528, 542, 561, 567, 578, 602, 613]}}, "density_of_states": {"bin_width_cm-1": 40, "percent_of_modes": [1, 5, 3, 6, 6, 4, 4, 5, 1, 0, 7, 7, 17, 17, 15, 4]}, "mean_frequency_cm-1": 408, "mean_frequency_by_element_cm-1": {"Pd": 267, "Sn": 194, "O": 491}, "debye_temperature_of_the_mean_frequency_K": 783, "widest_gap_cm-1": 69, "branch_groups": [{"branches": 9, "range_cm-1": [0, 331], "kinetic_energy_percent": {"Pd": 53, "Sn": 30, "O": 18}}, {"branches": 18, "range_cm-1": [400, 634], "kinetic_energy_percent": {"O": 91}}], "zero_point_energy_meV_per_atom": 75.9, "vibrational_free_energy_meV_per_atom": {"50 K": 76, "100 K": 74, "200 K": 67, "298 K": 54, "600 K": -20, "1000 K": -174}, "vibrational_entropy_J_per_K_mol_atoms": {"50 K": 1.2, "100 K": 3.8, "200 K": 9.9, "298 K": 16.0, "600 K": 30.5, "1000 K": 42.5}, "isochoric_heat_capacity_J_per_K_mol_atoms": {"50 K": 2.2, "100 K": 5.5, "200 K": 12.9, "298 K": 17.8, "600 K": 22.8, "1000 K": 24.1}, "isochoric_specific_heat_at_298_K_J_per_g_K": 0.374, "mean_on_site_force_constant_N_per_m": {"Pd": 597, "Sn": 393, "O": 239}, "rms_displacement_along_one_axis_at_298_K_Å": null, "rms_displacement_along_one_axis_at_0_K_Å": null, "rms_displacement_by_axis_at_298_K_Å": null}, "ground_state": {"method": "r²SCAN+rVV10", "program": "dft", "energy_above_hull_meV_per_atom": 102, "magnetic_order": "none"}, "notes_on_the_results": {"notes": ["No mode is imaginary at the wavevectors that were calculated. Between them the interpolation dips to 9i cm⁻¹ in a few modes, which is probably its own error. Calculated directly at q = (1/3, 0, −1/6), where it gave 9i, the lowest mode is 22 cm⁻¹.", "The zone's boundary is listed only where a wave doubles the cell. The softest mode there has 50% of its kinetic energy on Pd, 28% on Sn and 21% on O.", "The displacements are unsettled and may be far off, and the sums at 50 to 200 K are less sure than the rest, since they rest on the longest waves, which the interpolation makes too soft.", "The dispersion's lines are in the reciprocal axes of the conventional cell, and run from Γ up to the wave that doubles the primitive cell. A point with * is interpolated, which is least sure for the lowest branches, and can make a real mode imaginary. At ζ = 0 the longitudinal modes have their shift for that direction. Here the interpolation may well make the lowest modes too soft."]}, "run_times": {"this_property": ["r²SCAN+rVV10 single point, 2 runs (9 atoms): 8 s (240 k-points) and 44 s (288 k-points) on 4 vCPUs.", "r²SCAN+rVV10 single point, 178 runs: from 7 s (9 atoms, 288 k-points) to 57 s (54 atoms, 40 k-points) on 16 vCPUs, summing to 80 min.", "r²SCAN DFPT permittivity and Born charges with their ground state (9 atoms, 150 k-points, further k-points of its own for the field's response): 21 s on 16 vCPUs (Intel Xeon).", "phonopy, phonon spectrum and thermal properties from given force constants (9 atoms): 4 s on 4 vCPUs (Intel Xeon).", "phonopy, phonon density of states from given force constants (9 atoms): 3 s on 4 vCPUs (Intel Xeon).", "phonopy, phonon dispersion from given force constants (9 atoms): 1 s on 4 vCPUs (Intel Xeon).", "Together these used 21 vCPU-hours."]}}